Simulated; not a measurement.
{"formula": "TlBiW2O8", "space_group": "C2/c", "property": "refractive index and optical absorption", "method": {"name": "r²SCAN by independent particles, moved to HSE06's gap, without excitons, local fields, phonons or spin–orbit coupling", "program": "dft", "known_error": "In our tests on 54 crystals with direct gaps over 1.2 eV, it missed the refractive index measured below the gap by 3% on average, while Abbe numbers were about a quarter too high, and absorption near the edge was often only half the measured."}, "notes": ["If p, d or f levels of Tl, Bi and W form a band edge, spin–orbit coupling mixes them, which can brighten a weak or forbidden transition, though not one that parity forbids, and can shrink the spread between polarisations.", "The onsets share the error of HSE06's gap. In our tests on 25 oxides of early transition metals to which it gave 2 to 4 eV, HSE06 missed the measured gap, mostly an edge of absorption, by 0.4 eV on average, and was usually too wide.", "Coordinates of k are in the reciprocal axes of the conventional cell.", "The remaining notes are on the crystal's structure and ground state.", "With spin–orbit coupling a gap in r²SCAN is usually too narrow, so it needn't be nearer the real one than the gap without."], "caution": "Some of these results are doubtful; see the notes after them.", "structure": {"cell": {"a": 10.852, "b": 10.708, "c": 7.619, "beta": 130.9}, "sites": [["Tl", "4e", 0, 0.2087, 0.25], ["Bi", "4e", 0, 0.7779, 0.25], ["W", "8f", 0.194, 0.4993, 0.7315], ["O", "8f", 0.0218, 0.3948, 0.9737], ["O", "8f", 0.1317, 0.0803, 0.6904], ["O", "8f", 0.1889, 0.4323, 0.4404], ["O", "8f", 0.2256, 0.1545, 0.1348]], "relaxed_in": "r²SCAN", "starting_structure": "a calculated one from the Materials Project"}, "values": {"refractive_index_at_long_wavelengths": 2.33, "electronic_permittivity": 5.43, "refractive_index_at_589_nm": 2.42, "refractive_index_at_589_nm_by_polarisation": {"along c": 2.38, "perpendicular to the bc plane": 2.39, "along b": 2.48}, "birefringence_at_long_wavelengths": 0.09, "birefringence_at_589_nm": 0.103, "abbe_number": 20, "onset_of_direct_absorption_at_1_per_μm_eV": 3.87, "onset_above_band_gap_eV": 0.08, "onset_of_direct_absorption_at_10_per_μm_eV": 4.5, "direct_absorption_at_589_nm_per_μm": 0, "efficiency_of_an_ideal_solar_cell_0.5_μm_thick_by_direct_absorption_percent": 0.1}, "ground_state": {"method": "r²SCAN", "program": "dft", "energy_above_hull_meV_per_atom": 0, "magnetic_order": "none"}, "notes_on_the_results": {"notes": ["Every transition is moved up by 0.77 eV, which makes the least direct gap 3.85 eV, as in HSE06. The band gap in HSE06 is 3.79 eV, and without phonons nothing is absorbed between the two.", "The transition across r²SCAN's least direct gap, at the zone-boundary point k = (0.5, 0.5, 0), is weak: its Kane energy 2|p|²/m is 0.51 eV, as a mean over polarisations. The first transition at that point whose mean Kane energy is 1 eV or more lies 0.98 eV higher.", "Some polarisation reaches 1 per μm at 3.85 eV, and at 4.26 eV all of them do, a spread of 0.41 eV. The first polarisation lies at 12° from c and the last at 56° from a, 86° apart.", "Up to 11 eV, the mean ε₂, smoothed by 0.1 eV, has a peak of 8.8 at 6.0 eV.", "Spin–orbit coupling, which is left out, narrows the least direct gap by 0.24 eV, and may move the onsets by as much.", "The remaining notes are on the crystal's structure and ground state.", "Without spin–orbit coupling, a wide gap in r²SCAN of an oxide of Bi is typically within about 10% of the measured edge of absorption."]}, "run_times": {"this_property": ["HSE06 single point with band energies (24 atoms, 16 k-points, bands at 3 k-points): 13 s on 16 vCPUs (AMD EPYC).", "r²SCAN single point with independent-particle optics (24 atoms, 60 k-points, 196 bands, k·p interpolation between the k-points): 3.0 min on 4 vCPUs (Intel Xeon).", "r²SCAN single point with independent-particle optics (24 atoms, 60 k-points, 1 k-point for the optics, 58 empty bands): 48 s on 4 vCPUs (Intel Xeon).", "Together these used 19 vCPU-minutes."]}}